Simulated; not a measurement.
{"formula": "Cs2SrCaCl6", "space_group": "Fm-3m", "property": "electric field gradients and quadrupole couplings", "method": {"name": "r²SCAN+rVV10", "program": "dft", "known_error": "In our tests on 74 crystals, 83 quadrupole couplings of various elements lay typically 10% from the measured ones, and within 25% four times in five, though small ones can be far off."}, "notes": ["The gradients are for atoms at rest. Vzz is the tensor's principal value of largest size. A coupling is the size of eQVzz/h, for the isotope's tabulated quadrupole moment Q (Stone, IAEA, INDC(NDS)-0833, 2021).", "The remaining notes are on the crystal's structure and ground state.", "The gap of a halide in r²SCAN+rVV10 is typically 25 to 35% too narrow, by our tests."], "structure": {"cell": {"a": 10.984}, "sites": [["Cs", "8c", 0.25, 0.25, 0.25], ["Sr", "4a", 0, 0, 0], ["Ca", "4b", 0.5, 0.5, 0.5], ["Cl", "24e", 0.256, 0, 0]], "relaxed_in": "r²SCAN+rVV10", "starting_structure": "a calculated one from the Alexandria database"}, "values": {"sites": {"Cs": {"Vzz_1e21_V_per_m2": 0.0}, "Sr": {"Vzz_1e21_V_per_m2": 0.0}, "Ca": {"Vzz_1e21_V_per_m2": 0.0}, "Cl": {"Vzz_1e21_V_per_m2": 2.07, "asymmetry": 0.0, "Vzz_axis": "along ⟨100⟩ (along its bonds to Ca and Sr)", "isotope": "35Cl", "quadrupole_coupling_size_MHz": 4.09, "highest_NQR_line_MHz": 2.05}}}, "ground_state": {"method": "r²SCAN+rVV10", "program": "dft", "energy_above_hull_meV_per_atom": 17, "magnetic_order": "none"}, "notes_on_the_results": {"notes": ["Among the atoms of Cl, Vzz lies along 3 different directions.", "By Löwdin's projections, Cl's p orbital along the axis of Vzz holds 1.81 electrons, and the two across it 1.85 each on average. These counts move charge from anions to cations, so they compare only between sites with like neighbours, and to about 0.03 electron. In our tests an imbalance of under 0.2 electron followed the gradient poorly."]}, "run_times": {"this_property": ["r²SCAN+rVV10 single point with electric field gradients (10 atoms, 5×5×5 k-mesh): 8 s on 4 vCPUs (Intel Xeon).", "r²SCAN+rVV10 single point (10 atoms, 5×5×5 k-mesh): 14 s on 4 vCPUs (Intel Xeon).", "Together these used 88 vCPU-seconds."]}}